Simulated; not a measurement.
{"formula": "C16H14O10", "space_group": "P-1", "property": "relaxed structure and formation energy", "method": {"name": "r²SCAN+rVV10", "program": "dft", "known_error": "On molecular and organic crystals with hydrogen in our tests, none with a Hubbard U, it put 14 formation energies 0.1 eV per atom below their measured enthalpies, and made volumes 5% too small, on average. Its competing phases and elements may have used any of our builds. Put on one zero, their energies agreed within 0.13 meV per atom in nine of ten, but about one magnetic run in fifty ended in another state."}, "notes": ["The hull is built from a list of measured and predicted phases of these elements, in the same method. Most of those were relaxed by a learned potential and then loosely by DFT, which in a few left the potential's cell as it was.", "The formation energy leaves out zero-point energy, which matters with so much hydrogen.", "The cohesive energy is relative to free atoms, and not to free molecules.", "An organic compound can lie far above the hull and still keep, since its bonds change only over high barriers.", "The groups are judged by their atoms' distances, and leave out bonds to metals.", "A label such as C1 counts that element's sites, in the structure's order.", "The formation energy is relative to graphite, H₂ molecules and O₂ molecules.", "Our list of phases has no other structure of this formula, so none was compared.", "In a crystal of molecules, the gap in r²SCAN+rVV10 was typically 35 to 45% narrower than by G₀W₀ in our tests."], "caution": "Some of these results are doubtful; see the notes after them.", "values": {"formation_energy_eV_per_atom": -0.577, "energy_above_hull_meV_per_atom": 139, "cohesive_energy_eV_per_atom": 5.19, "band_gap_eV": 2.68, "gap_is_direct": false, "least_direct_gap_eV": 2.95, "density_g_per_cm3": 1.72, "volume_Å3_per_atom": 8.83, "magnetic_order": "none", "covalent_groups_of_non_metals_per_formula_unit": {"C16H10O8": 1, "H2O": 2}, "dimensions_of_bonding": 0, "is_polar": false, "nearest_neighbours_Å": {"H–O": 0.97, "C–H": 1.08, "C–O": 1.23, "C–C": 1.38}, "neighbours": {"C1, C5 and C7": "1 H at 1.08 Å and 2 C at 1.38 to 1.40 Å (C–C–C 121°)", "C2 and C8": "2 O at 1.23 to 1.31 Å (124° apart) and 1 C at 1.48 to 1.49 Å", "C3, C4 and C6": "3 C at 1.39 to 1.49 Å", "H1, H3 and H5": "1 C at 1.08 Å", "H2 and H6": "1 O at 1.00 to 1.03 Å, facing 1 O at 1.53 to 1.63 Å (O–H···O 170 to 172°)", "H4 and H7": "1 O at 0.97 to 0.98 Å, facing 1 O at 1.76 to 1.93 Å (O–H···O 149 to 170°)", "O1 and O2": "1 C at 1.23 Å", "O3 and O5": "1 H at 1.00 to 1.03 Å and 1 C at 1.31 Å", "O4": "2 H at 0.97 and 0.98 Å (104° apart)"}, "lowest_mixture_of_other_formulas": [{"formula": "H2O", "space_group": "R-3", "share_of_atoms": 0.525, "formation_energy_eV_per_atom": -1.067, "structure_is_from": "the Materials Project"}, {"formula": "C", "share_of_atoms": 0.362}, {"formula": "CO2", "space_group": "Pa-3", "share_of_atoms": 0.113, "formation_energy_eV_per_atom": -1.384, "structure_is_from": "the Materials Project"}], "energy_above_that_mixture_meV_per_atom": 139}, "measured": ["The calculation began from the structure of COD 2220814 (Li et al., Acta Crystallographica E, 2009, doi:10.1107/S1600536808044012).", "Measured: volume 9.72 Å³/atom (296 K, diffraction)."], "structure": {"cell": {"a": 6.083, "b": 5.791, "c": 10.896, "alpha": 91.76, "beta": 92.79, "gamma": 112.65}, "sites": [["C", "2i", 0.0141, 0.1198, 0.1651], ["C", "2i", 0.037, 0.7387, 0.6265], ["C", "2i", 0.0476, 0.9247, 0.9618], ["C", "2i", 0.0768, 0.7411, 0.7625], ["C", "2i", 0.203, 0.8226, 0.0132], ["C", "2i", 0.2266, 0.633, 0.8162], ["C", "2i", 0.2886, 0.6781, 0.9417], ["C", "2i", 0.2991, 0.4545, 0.745], ["H", "2i", 0.1304, 0.0426, 0.2107], ["H", "2i", 0.1942, 0.311, 0.5047], ["H", "2i", 0.2574, 0.852, 0.1103], ["H", "2i", 0.267, 0.8172, 0.3872], ["H", "2i", 0.4014, 0.595, 0.9854], ["H", "2i", 0.4638, 0.6918, 0.2617], ["H", "2i", 0.5198, 1.0105, 0.3669], ["O", "2i", 0.1794, 0.3325, 0.6533], ["O", "2i", 0.2036, 0.7953, 0.5589], ["O", "2i", 0.1853, 0.3149, 0.4131], ["O", "2i", 0.3792, 0.8804, 0.3236], ["O", "2i", 0.4906, 0.4305, 0.7917]], "relaxed_in": "r²SCAN+rVV10", "before_relaxation": {"source": "a measured one from the Crystallography Open Database", "space_group": "P-1", "cell": {"a": 5.586, "b": 6.662, "c": 11.086, "alpha": 93.13, "beta": 91.4, "gamma": 109.11}, "sites": [["C", "2i", 0.0093, 0.1076, 0.163], ["C", "2i", 0.033, 0.7474, 0.6314], ["C", "2i", 0.0467, 0.9256, 0.9622], ["C", "2i", 0.0764, 0.755, 0.7666], ["C", "2i", 0.1926, 0.8154, 0.0124], ["C", "2i", 0.2185, 0.6414, 0.819], ["C", "2i", 0.2762, 0.6759, 0.9426], ["C", "2i", 0.2928, 0.479, 0.746], ["H", "2i", 0.1062, 0.0354, 0.1992], ["H", "2i", 0.213, 0.353, 0.4803], ["H", "2i", 0.235, 0.8361, 0.0949], ["H", "2i", 0.2608, 0.7949, 0.3695], ["H", "2i", 0.3728, 0.6037, 0.979], ["H", "2i", 0.4952, 0.6658, 0.2468], ["H", "2i", 0.4996, 0.9558, 0.3561], ["O", "2i", 0.1941, 0.4073, 0.647], ["O", "2i", 0.2011, 0.8298, 0.566], ["O", "2i", 0.2031, 0.3456, 0.4062], ["O", "2i", 0.376, 0.8555, 0.3221], ["O", "2i", 0.4648, 0.417, 0.7994]]}}, "notes_on_the_results": {"notes": ["DFT reaches this structure both by itself and after a learned potential has taken the relaxation's first steps. No distortion of lower symmetry was looked for, except any that an order of spins or orbitals brings, so the crystal may be unstable against one.", "The crystal's relaxation moved far from the starting structure.", "Its volume ends 9% smaller and its cell's b ends 13% shorter than in the measured structure from which it began. The calculation leaves out thermal and zero-point expansion.", "The strongest bonds, judged by their lengths, form separate C₁₆H₁₀O₈ and H₂O groups, and the shortest contact between those is H–O at 1.53 Å. Between atoms other than H it is O–O at 2.55 Å.", "No moments survive from a start with parallel spins.", "The band gap is indirect, from the zone-boundary point k = (0, 0, 0.5) to the zone-boundary point k = (−0.5, 0.5, 0.5). The least direct gap lies at the zone-boundary point k = (0.5, −0.5, 0). Here k is in the reciprocal axes of the conventional cell."]}, "run_times": {"relaxation_and_ground_state": ["The learned potential PET-MAD, first guess at the structure, which DFT may not use (40 atoms): 16 s on 4 vCPUs (Intel Xeon).", "r²SCAN+rVV10 single point, 2 runs (40 atoms, 24 k-points, spin-polarised): 9 s each on 16 vCPUs (AMD EPYC).", "r²SCAN+rVV10 relaxation, 5 runs (40 atoms): from 7 s (18 k-points, 3 steps) to 26 s (24 k-points, 19 steps) on 16 vCPUs (AMD EPYC), summing to 77 s.", "r²SCAN+rVV10 single point with band energies, 3 runs (40 atoms, 32 k-points): from 10 s (bands at 53 k-points) to 16 s (bands at 111 k-points) on 16 vCPUs (AMD EPYC), summing to 36 s.", "Together these used 36 vCPU-minutes."]}}